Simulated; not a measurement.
{"formula": "Ca2BiSbO6", "space_group": "R-3", "property": "band gap under pressure", "method": {"name": "r²SCAN, from cells of slightly less and more volume with the shape and atoms relaxed, at 0 K", "program": "dft", "known_error": "In our tests of r²SCAN on nine mostly stiff crystals without moments, the gap's dE/d ln V was on average 1.0 eV from the measured one and its dE/dP 7 meV per GPa, though a soft crystal's error per GPa can be many times that."}, "notes": ["The slopes leave out spin–orbit coupling, which can change them.", "The remaining notes are on the crystal's structure and ground state.", "With spin–orbit coupling a gap in r²SCAN is usually too narrow, so it needn't be nearer the real one than the gap without."], "caution": "Some of these results are doubtful; see the notes after them.", "structure": {"cell": {"a": 5.875, "c": 14.126}, "sites": [["Ca", "6c", 0, 0, 0.2755], ["Bi", "3a", 0, 0, 0], ["Sb", "3b", 0, 0, 0.5], ["O", "18f", 0.0304, 0.287, 0.5842]], "relaxed_in": "r²SCAN", "starting_structure": "a calculated one from the Alexandria database"}, "values": {"gap_slope_with_pressure_meV_per_GPa": 33.6, "gap_slope_with_log_volume_eV": -4.31, "least_direct_gap_slope_with_log_volume_eV": null, "hydrostatic_bulk_modulus_GPa": 128}, "ground_state": {"method": "r²SCAN", "program": "dft", "energy_above_hull_meV_per_atom": 56, "band_gap_eV": 3.12, "band_gap_with_spin_orbit_eV": 2.79, "magnetic_order": "none"}, "notes_on_the_results": {"notes": ["With 2% less and more volume (steps of 0.02 in ln V), and the shape and atoms relaxed, the pressure changes by +2.67 and −2.46 GPa, which is a bulk modulus of 128 GPa. Each 1% of volume changes a by 0.26% and c by 0.49%.", "The r²SCAN gap changes by +85 meV when squeezed and by −87 meV when stretched, so dE/d ln V is −4.31 eV and dE/dP is 33.6 meV per GPa.", "The least direct gap changes by +76 meV when squeezed and by −93 meV when stretched. Those make no single slope. The squeezed side alone gives a dE/d ln V of −3.79 eV and the stretched side −4.67, and neither counts as a result.", "The remaining notes are on the crystal's structure and ground state.", "Without spin–orbit coupling, a wide gap in r²SCAN of an oxide of Bi is typically within about 10% of the measured edge of absorption."]}, "run_times": {"this_property": ["r²SCAN relaxation in a fixed cell, 5 runs (10 atoms, 7×7×7 k-mesh): from 8 s (1 step) to 21 s (4 steps) on 16 vCPUs (Intel Xeon), summing to 63 s.", "r²SCAN single point with band energies, 3 runs (10 atoms, 4×4×4 k-mesh, bands at 45 k-points): 17 s each on 4 vCPUs (Intel Xeon), summing to 51 s.", "Together these used 20 vCPU-minutes."]}}